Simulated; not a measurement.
{"material": "amorphous GaYO₃ on Si", "family": "amorphous insulators on silicon, germanium and other cubic channels", "design": {"channel": "Si", "host": "Ga", "guest": "Y", "share": 0.5, "nitrogen": 0}, "what": "one cell of amorphous GaYO₃", "formula": "Ga22Y22O66", "method": "Quenched from the melt with the learned potential PET-MAD, which also gave the vibrations, and relaxed with its cell in r²SCAN (our DFT code). The gap with vibrations is from one snapshot, so its difference from the gap at rest is noisy. A gap is at Γ. It passes over one filled level for every 20 anions, and up to as many empty ones that are spread over fewer than ten atoms. The optical permittivity is from r²SCAN in VASP.", "check_against_measurements": {"summary": "This method failed its check, against internal photoemission from one group on 12 channels and photoemission from seven groups on silicon. Between channels, a change in the insulator's conduction edge over the channel's valence edge was 0.68 eV off (root mean square), where 0.5 was allowed and predicting no change gives 0.70. A change of insulator was 0.69 eV off for electrons, against 0.64, and 0.87 for holes, against 0.92. Without silica, both were about twice as far off as predicting no change. Against internal photoemission, the conduction edges of insulators other than silica lay 0.5 eV too low on silicon, on average, and 0.5 eV too high on germanium. Barriers for holes were 0.7 eV too high on average, and Al₂O₃'s and HfO₂'s on silicon 0.9 to 2.3 eV too high. Nine of the alloy channels weren't compared, SiGe among them. The channel's gap, which the barrier for electrons subtracts, is unchecked, as are the density, the permittivity and the bonds.", "properties": {}}, "caveats": ["By our own rule, a cell is partly crystallised if its cations' strongest Bragg peak is over half a perfect crystal's. Glassy ones have 0.15 to 0.4 of it, and some lie between.", "The hybrid's gaps of these glasses can miss those of real films by about 2 eV either way. Silica's is 9.9 eV against a measured 8.9 (Afanas'ev and Stesmans, 2000)."], "quench_ps": 14.4, "partly_crystallised": false, "density_g_cm3": 5.194, "optical_permittivity_zz": 3.611, "gap_ev": {"r2scan": 3.546, "hse06": 4.603, "dielectric_dependent_pbe0": 5.592, "dielectric_dependent_pbe0_with_vibrations": 5.214}, "cations": {"Ga": {"anions_around": 4.545, "median_bond_angstrom": 1.891}, "Y": {"anions_around": 6.818, "median_bond_angstrom": 2.343}}, "largest_force_left_ev_angstrom": 0.035, "structure_from_learned_potential": {"lattice_angstrom": [[11.391, 0.0, 0.0], [0.0, 11.391, 0.0], [0.0, 0.0, 11.391]], "sites_fractional": [["Ga", 0.9026, 0.5118, 0.5171], ["O", 0.3951, 0.3019, 0.7176], ["O", 0.5516, 0.6541, 0.5878], ["Y", 0.2592, 0.7714, 0.6339], ["O", 0.5302, 0.1729, 0.8545], ["Y", 0.9192, 0.3339, 0.7711], ["O", 0.1301, 0.9057, 0.5423], ["O", 0.1019, 0.1391, 0.0513], ["Y", 0.2508, 0.4095, 0.8265], ["O", 0.1736, 0.1463, 0.4665], ["O", 0.865, 0.1297, 0.4849], ["O", 0.6027, 0.0867, 0.1274], ["O", 0.4219, 0.0728, 0.4152], ["Y", 0.3417, 0.2218, 0.5347], ["O", 0.6183, 0.9053, 0.786], ["Ga", 0.3576, 0.9325, 0.1129], ["Y", 0.6534, 0.2302, 0.0063], ["Y", 0.9593, 0.2833, 0.1064], ["Y", 0.2502, 0.9693, 0.394], ["O", 0.794, 0.3562, 0.0366], ["Y", 0.0123, 0.0562, 0.5955], ["O", 0.1018, 0.4566, 0.7147], ["O", 0.933, 0.3815, 0.2716], ["Y", 0.686, 0.2959, 0.4968], ["O", 0.3141, 0.5909, 0.5949], ["Ga", 0.494, 0.9975, 0.5435], ["O", 0.1403, 0.9554, 0.2439], ["Ga", 0.7366, 0.5187, 0.7012], ["O", 0.6182, 0.887, 0.53], ["Y", 0.751, 0.7926, 0.6829], ["O", 0.9358, 0.7967, 0.286], ["O", 0.411, 0.7636, 0.7835], ["Y", 0.9124, 0.9375, 0.8916], ["Ga", 0.3819, 0.1383, 0.7973], ["Y", 0.0221, 0.6316, 0.7926], ["O", 0.7194, 0.8482, 0.1318], ["Ga", 0.2062, 0.9156, 0.8891], ["Ga", 0.3138, 0.698, 0.2918], ["O", 0.7611, 0.5786, 0.1775], ["O", 0.0447, 0.1964, 0.7196], ["O", 0.268, 0.633, 0.1473], ["O", 0.3914, 0.8538, 0.5063], ["Ga", 0.5548, 0.3293, 0.7781], ["O", 0.0057, 0.1632, 0.2785], ["O", 0.8532, 0.0016, 0.7136], ["Y", 0.459, 0.4898, 0.4957], ["Ga", 0.0301, 0.039, 0.1609], ["O", 0.5772, 0.4002, 0.9269], ["O", 0.8352, 0.6249, 0.6171], ["O", 0.86, 0.8724, 0.5277], ["Ga", 0.842, 0.138, 0.3146], ["Ga", 0.4828, 0.887, 0.8618], ["O", 0.6533, 0.6275, 0.8018], ["Ga", 0.1721, 0.5093, 0.5713], ["O", 0.395, 0.54, 0.8293], ["O", 0.5967, 0.4325, 0.6587], ["Ga", 0.7113, 0.5855, 0.3361], ["O", 0.4831, 0.3024, 0.1305], ["O", 0.2636, 0.3927, 0.4805], ["O", 0.09, 0.6658, 0.6095], ["O", 0.4492, 0.6415, 0.359], ["Y", 0.6897, 0.0841, 0.759], ["Ga", 0.7855, 0.8395, 0.2838], ["O", 0.177, 0.7447, 0.3562], ["O", 0.8557, 0.1036, 0.1461], ["O", 0.4944, 0.2997, 0.4468], ["Y", 0.007, 0.7672, 0.4656], ["O", 0.5304, 0.5863, 0.066], ["Y", 0.0866, 0.7817, 0.1676], ["Ga", 0.5246, 0.7599, 0.4674], ["O", 0.6585, 0.7418, 0.3426], ["O", 0.31, 0.4221, 0.0183], ["O", 0.7274, 0.2715, 0.7894], ["O", 0.3898, 0.0645, 0.6522], ["O", 0.8534, 0.5077, 0.8287], ["Ga", 0.4994, 0.6283, 0.7421], ["O", 0.0885, 0.008, 0.8379], ["Ga", 0.1693, 0.5054, 0.0969], ["Ga", 0.7541, 0.997, 0.4985], ["O", 0.1793, 0.7721, 0.8175], ["Ga", 0.1003, 0.1699, 0.8763], ["O", 0.0481, 0.4689, 0.4715], ["Ga", 0.4678, 0.4402, 0.0451], ["O", 0.9819, 0.9103, 0.0668], ["O", 0.8708, 0.5982, 0.3833], ["O", 0.2338, 0.8537, 0.0365], ["O", 0.8876, 0.7684, 0.8206], ["Y", 0.2772, 0.2333, 0.084], ["O", 0.3533, 0.9904, 0.8751], ["O", 0.7527, 0.9896, 0.3332], ["Y", 0.3142, 0.6751, 0.9468], ["O", 0.7592, 0.0537, 0.9418], ["O", 0.261, 0.212, 0.8851], ["O", 0.3556, 0.0818, 0.1671], ["O", 0.1541, 0.5634, 0.9363], ["Y", 0.5219, 0.1737, 0.2763], ["O", 0.0291, 0.5873, 0.1405], ["O", 0.8301, 0.3946, 0.5991], ["Ga", 0.7344, 0.0044, 0.0963], ["O", 0.6451, 0.4766, 0.4215], ["O", 0.393, 0.8379, 0.2429], ["Ga", 0.9134, 0.5337, 0.2343], ["O", 0.1566, 0.3594, 0.18], ["O", 0.6364, 0.1041, 0.5667], ["O", 0.4706, 0.8435, 0.0193], ["Y", 0.7252, 0.5251, 0.9811], ["O", 0.0381, 0.3171, 0.9254], ["Y", 0.1009, 0.3129, 0.3678], ["Y", 0.5551, 0.745, 0.1649], ["O", 0.7054, 0.2262, 0.3221]]}, "structure_after_r2scan": {"lattice_angstrom": [[11.015, -0.071, 0.014], [-0.071, 11.535, -0.174], [0.014, -0.174, 11.441]], "sites_fractional": [["Ga", 0.9048, 0.5175, 0.5116], ["O", 0.3933, 0.2925, 0.724], ["O", 0.5656, 0.6619, 0.5852], ["Y", 0.2653, 0.7771, 0.6374], ["O", 0.539, 0.1684, 0.856], ["Y", 0.9301, 0.3211, 0.7548], ["O", 0.1364, 0.9111, 0.5443], ["O", 0.0916, 0.1349, 0.0441], ["Y", 0.2345, 0.3939, 0.8238], ["O", 0.1688, 0.1446, 0.4609], ["O", 0.875, 0.1338, 0.4902], ["O", 0.5921, 0.081, 0.1355], ["O", 0.4222, 0.0695, 0.4199], ["Y", 0.3312, 0.2183, 0.5465], ["O", 0.6314, 0.9128, 0.7829], ["Ga", 0.3656, 0.933, 0.1136], ["Y", 0.6367, 0.2243, 0.0186], ["Y", 0.9558, 0.2808, 0.105], ["Y", 0.2501, 0.9653, 0.3874], ["O", 0.7872, 0.3474, 0.0349], ["Y", 0.0348, 0.0714, 0.5999], ["O", 0.094, 0.4628, 0.7063], ["O", 0.9232, 0.3816, 0.2719], ["Y", 0.6861, 0.2915, 0.5067], ["O", 0.3239, 0.5969, 0.5932], ["Ga", 0.4953, 0.9949, 0.5448], ["O", 0.1255, 0.955, 0.2453], ["Ga", 0.7416, 0.511, 0.7029], ["O", 0.6231, 0.8852, 0.5297], ["Y", 0.7299, 0.7763, 0.6805], ["O", 0.9334, 0.7972, 0.2957], ["O", 0.4221, 0.7541, 0.7838], ["Y", 0.9145, 0.9481, 0.8868], ["Ga", 0.3863, 0.1286, 0.8011], ["Y", 0.0152, 0.6355, 0.7866], ["O", 0.7161, 0.8468, 0.1328], ["Ga", 0.21, 0.9108, 0.8928], ["Ga", 0.3104, 0.6984, 0.2898], ["O", 0.7491, 0.5744, 0.1771], ["O", 0.1181, 0.218, 0.7082], ["O", 0.2643, 0.6339, 0.1444], ["O", 0.3919, 0.8514, 0.5022], ["Ga", 0.5501, 0.3329, 0.7739], ["O", 0.0081, 0.1712, 0.2723], ["O", 0.9006, 0.1125, 0.758], ["Y", 0.4565, 0.4858, 0.4879], ["Ga", 0.0235, 0.0369, 0.1553], ["O", 0.5722, 0.3925, 0.9275], ["O", 0.8449, 0.6229, 0.624], ["O", 0.8683, 0.8984, 0.5744], ["Ga", 0.846, 0.1355, 0.3205], ["Ga", 0.4952, 0.8793, 0.8625], ["O", 0.6541, 0.6221, 0.8029], ["Ga", 0.1753, 0.5155, 0.5709], ["O", 0.3829, 0.5304, 0.822], ["O", 0.5793, 0.4504, 0.6611], ["Ga", 0.7009, 0.5836, 0.3365], ["O", 0.4767, 0.3024, 0.1335], ["O", 0.2645, 0.3908, 0.486], ["O", 0.0951, 0.6728, 0.6059], ["O", 0.446, 0.6368, 0.3553], ["Y", 0.7012, 0.0965, 0.7603], ["Ga", 0.7813, 0.8399, 0.2813], ["O", 0.173, 0.7534, 0.3542], ["O", 0.8523, 0.0936, 0.1518], ["O", 0.4903, 0.2941, 0.4555], ["Y", 0.0059, 0.7786, 0.4753], ["O", 0.52, 0.5839, 0.0552], ["Y", 0.0805, 0.7815, 0.1656], ["Ga", 0.5255, 0.758, 0.4649], ["O", 0.6549, 0.7407, 0.3408], ["O", 0.299, 0.4164, 0.0156], ["O", 0.7133, 0.2856, 0.7456], ["O", 0.3852, 0.0584, 0.6535], ["O", 0.8555, 0.494, 0.828], ["Ga", 0.4962, 0.6085, 0.7317], ["O", 0.1004, 0.0047, 0.8269], ["Ga", 0.163, 0.5055, 0.0914], ["Ga", 0.7597, 0.9986, 0.5044], ["O", 0.1803, 0.7685, 0.8192], ["Ga", 0.1064, 0.164, 0.8682], ["O", 0.0547, 0.483, 0.4596], ["Ga", 0.4596, 0.4363, 0.0441], ["O", 0.9782, 0.9048, 0.0562], ["O", 0.8643, 0.602, 0.3836], ["O", 0.2351, 0.8543, 0.039], ["O", 0.8848, 0.7817, 0.8102], ["Y", 0.2717, 0.2299, 0.0885], ["O", 0.3632, 0.9809, 0.8738], ["O", 0.7608, 0.9858, 0.343], ["Y", 0.3142, 0.6672, 0.9411], ["O", 0.7518, 0.0548, 0.9461], ["O", 0.2723, 0.2012, 0.8988], ["O", 0.3462, 0.0797, 0.1748], ["O", 0.1449, 0.5616, 0.9339], ["Y", 0.5144, 0.1742, 0.2861], ["O", 0.0197, 0.5865, 0.1389], ["O", 0.836, 0.3991, 0.5907], ["Ga", 0.7255, 0.9997, 0.0947], ["O", 0.6438, 0.4685, 0.4173], ["O", 0.3936, 0.8374, 0.2422], ["Ga", 0.9067, 0.531, 0.2364], ["O", 0.1495, 0.3627, 0.1784], ["O", 0.6394, 0.1005, 0.5719], ["O", 0.4809, 0.8436, 0.0202], ["Y", 0.7239, 0.516, 0.9793], ["O", 0.0422, 0.3108, 0.9167], ["Y", 0.0982, 0.3183, 0.3657], ["Y", 0.5525, 0.7364, 0.1614], ["O", 0.7038, 0.2182, 0.3316]]}, "run_times": ["r²SCAN and HSE06 on the channel's crystal in our DFT code (8 atoms): 26 s on 16 vCPUs (Intel Xeon).", "melt, quench and vibrations of the glass with PET-MAD, 6 runs (110 atoms): 2,255 to 2,352 s each on 4 vCPUs (AMD EPYC).", "r²SCAN relaxation of the glass in our DFT code, 6 runs (110 atoms): 158 to 882 s each on 16 vCPUs (AMD EPYC, Intel Xeon).", "levels of the glass in our DFT code, once with HSE06 and twice with dielectric-dependent PBE0, 6 runs (110 atoms): 280 to 1,529 s each on 16 vCPUs (AMD EPYC, Intel Xeon).", "melt and quench of the insulator on the channel with PET-MAD, 10 runs (224 atoms): 629 to 1,837 s each on 16 vCPUs (AMD EPYC, Intel Xeon).", "r²SCAN relaxation of the stack in our DFT code, 10 runs (224 atoms): 100 to 300 s each on 16 vCPUs (AMD EPYC, Intel Xeon)."]}